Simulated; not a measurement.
{"formula": "C4H4N4O", "space_group": "P2_1/c", "property": "refractive index and optical absorption", "method": {"name": "r²SCAN+rVV10 by independent particles, moved to HSE06's gap, without excitons, local fields, phonons or spin–orbit coupling", "program": "dft", "known_error": "In our tests on three crystals of molecules or rare-gas atoms the refractive index was 6 to 9% too high, partly because their relaxed cells are denser than the measured ones."}, "notes": ["Local fields, which are strong in a molecule or a molecular ion, would lower the index most along its bonds, and can halve the birefringence, though they hardly changed a carbonate's.", "The onsets rest on HSE06's gap, which is too narrow in such crystals, and leave out excitons, which lower a real edge and so take back much of that error, or reverse it. In our two tests, that gap lay 0.3 and 0.4 eV above the measured edge of absorption.", "Coordinates of k are in the reciprocal axes of the conventional cell.", "The remaining notes are on the crystal's structure and ground state.", "In a crystal of molecules, the gap in r²SCAN+rVV10 was typically 35 to 45% narrower than by G₀W₀ in our tests."], "structure": {"cell": {"a": 6.265, "b": 8.694, "c": 10.675, "beta": 106.89}, "sites": [["C", "4e", 0.1175, 0.2111, 0.4065], ["C", "4e", 0.1294, 0.2054, 0.0268], ["C", "4e", 0.2868, 0.7216, 0.7133], ["C", "4e", 0.3336, 0.6935, 0.853], ["H", "4e", 0.1904, 0.2171, 0.8451], ["H", "4e", 0.2161, 0.1057, 0.4299], ["H", "4e", 0.2401, 0.6132, 0.6608], ["H", "4e", 0.4378, 0.7344, 0.1948], ["O", "4e", 0.3301, 0.0128, 0.7594], ["N", "4e", 0.1085, 0.667, 0.1642], ["N", "4e", 0.1416, 0.1364, 0.1208], ["N", "4e", 0.1427, 0.519, 0.1891], ["N", "4e", 0.3731, 0.6678, 0.9634]], "relaxed_in": "r²SCAN+rVV10", "starting_structure": "a measured one from the Crystallography Open Database"}, "values": {"refractive_index_at_long_wavelengths": 1.64, "electronic_permittivity": 2.67, "refractive_index_at_589_nm": 1.66, "refractive_index_at_589_nm_by_polarisation": {"at 10° from a": 1.54, "along b": 1.68, "at 27° from c": 1.75}, "birefringence_at_long_wavelengths": 0.195, "birefringence_at_589_nm": 0.206, "abbe_number": 41, "onset_of_direct_absorption_at_1_per_μm_eV": 4.84, "onset_above_band_gap_eV": 0.07, "onset_of_direct_absorption_at_10_per_μm_eV": 6.08, "direct_absorption_at_589_nm_per_μm": 0, "efficiency_of_an_ideal_solar_cell_0.5_μm_thick_by_direct_absorption_percent": 0.0}, "ground_state": {"method": "r²SCAN+rVV10", "program": "dft", "energy_above_hull_meV_per_atom": 506, "magnetic_order": "none"}, "notes_on_the_results": {"notes": ["Every transition is moved up by 1.52 eV, which makes the least direct gap 4.82 eV, as in HSE06. The band gap in HSE06 is 4.77 eV, and without phonons nothing is absorbed between the two.", "The transition across r²SCAN+rVV10's least direct gap, at a point near k = (0.2, 0, 0.05), is forbidden or nearly so: its Kane energy 2|p|²/m is under 0.01 eV. The first transition at that point whose mean Kane energy is 1 eV or more lies 1.32 eV higher.", "The polarisations' onsets lie close together: their spread, from where one reaches 1 per μm to where all do, is 0.05 eV.", "Up to 12 eV, the mean ε₂, smoothed by 0.1 eV, has peaks of 0.30 at 5.0 eV, 4.6 at 6.3 eV, 0.89 at 7.5 eV and 4.8 at 9.7 eV.", "The remaining notes are on the crystal's structure and ground state.", "Its volume ends 9% smaller than in the measured structure from which it began. The calculation leaves out thermal and zero-point expansion."]}, "run_times": {"this_property": ["HSE06 single point with band energies (52 atoms, 12 k-points, bands at 7 k-points): 22 s on 16 vCPUs (AMD EPYC).", "r²SCAN+rVV10 single point with independent-particle optics (52 atoms, 36 k-points, 223 bands, k·p interpolation between the k-points): 28 s on 16 vCPUs (AMD EPYC).", "r²SCAN+rVV10 single point with independent-particle optics (52 atoms, 36 k-points, 1 k-point for the optics, 75 empty bands): 47 s on 16 vCPUs (Intel Xeon).", "Together these used 26 vCPU-minutes."]}}